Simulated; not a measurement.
{"title": "GaCH₃(g) → GaCH₃*, on Si(001)-2×1", "sort": "adsorption of a growth species", "process": "epitaxy on Si from the vapour, or its doping, pretreatment or contamination", "equation": "GaCH₃(g) → GaCH₃*", "surface": "Si(001)-2×1: rows of dimers, eight to a cell. It is clean. In the equation, * marks a group on the surface.", "molecules": ["monomethylgallium"], "series": [{"series": "adsorption of a growth species, as the reaction changes (crystal: Si; face: (001)-2×1; cover: none)", "what_changes": "the reaction", "here": "GaCH₃(g) → GaCH₃*"}, {"series": "adsorption of a growth species, as the crystal changes (reaction: GaCH₃(g) → GaCH₃*; face: (001)-2×1; cover: none)", "what_changes": "the crystal", "here": "Si"}, {"series": "adsorption of a growth species, as the face changes (reaction: GaCH₃(g) → GaCH₃*; crystal: Si; cover: none)", "what_changes": "the face", "here": "(001)-2×1"}, {"series": "adsorption of a growth species, as the top layers change (reaction: GaCH₃(g) → GaCH₃*; crystal: Si; face: (001)-2×1; cover: none)", "what_changes": "the top layers", "here": "the crystal's own"}], "method": {"slab": "The slab has 7 atomic layers, and was built at the bulk's r²SCAN+rVV10 lattice constants. Its lowest two layers are held, as is the underside's ending of H. The top's reconstruction and cover were chosen, and weren't tested against others. For this record DFT relaxed all but the 64 held atoms of the slab's 144 (Si₁₁₂H₃₂), in a periodic cell of 15.37 by 15.37 Å at 90° (2.36 nm²) that is 25 Å high.", "dft": "Plane-wave PAW DFT in our DFT code, with a cutoff of 510 eV (around which the plane waves fade out), the single k-point (0.25, 0.25), Gaussian smearing of 0.02 eV and a dipole correction. Each gas is one molecule in a box, at the same cutoff. Structures were converged on r²SCAN+rVV10's own forces, to 0.03 eV/Å unless a doubt says otherwise, by our optimiser, in which a learned potential only chooses the next point. Each energy is then a single point with a search for lower electronic states, magnetic ones included. The values in HSE06-D3(BJ), rev-vdW-DF2 and RPBE are such single points on r²SCAN+rVV10's structures, and not those methods' own minima or saddles. RPBE has no dispersion term, so can put a state that dispersion binds, as it does a large adsorbed molecule, far too high.", "search": "Where a state's sites or forms were searched, that was done with the potential PET-MAD (PET-MAD-S 1.6, learned from r²SCAN without spin), with D3(BJ) added. DFT relaxed the lowest few, and its lowest is given, passing over any that were seen to have split or swapped atoms. A lower form may exist."}, "known_errors": ["This sort of step hasn't been checked against measurements. Where 17 of our saddles' energies from the gas were set against experiments, mostly for small molecules on silicon and metals, r²SCAN+rVV10 was off by 0.38 eV on average (70% of their mean size), and too low in 16. On the same structures the error was 0.30 eV (55%) in rev-vdW-DF2, 0.28 eV (51%) in RPBE.", "On our structures, mostly of non-metals, VASP's single points repeated 133 of r²SCAN+rVV10's barriers to 0.008 eV on average (1% of their mean size), and 159 reaction energies to 0.012 eV (1%). A finer k-mesh moved such values by under 0.01 eV on average (under 1%), and by 0.17 eV at most.", "Energies are electronic ones, extrapolated to no smearing, with no zero-point, thermal or entropy terms and no spin–orbit coupling. They hold for this slab and coverage, and the slab's size wasn't varied for this case."], "values": [{"quantity": "adsorption energy", "definition": "The energy with the molecule in the lowest place that was found, less that of the surface and the molecule apart, so it's negative where it binds. No path from the gas was calculated.", "eV": {"r²SCAN+rVV10": -2.56, "HSE06-D3(BJ)": -2.47, "rev-vdW-DF2": -2.14, "RPBE": -1.63}, "agreement": "The slab's 3 methods with dispersion agree on the sign, and span 0.42 eV, or 16% of r²SCAN+rVV10's value. RPBE, without dispersion, has the same sign as r²SCAN+rVV10."}], "notes": ["HSE06-D3(BJ)'s values are less sure, since the program warned of the state “the surface” and the state “GaCH₃ on the surface” (dispersion reference change)."], "states": {"about": "All of these are r²SCAN+rVV10's, unless a key names another method. An atom's number is its place in the cell, and a bonded neighbour is any atom within about 1.3 times the sum of the covalent radii, which at a saddle can be a mere contact. Bader's charges are left out where their basins were doubtful, and on a slab with covalent bonds between like atoms, where their signs can mislead. Löwdin's are on another scale, and are too positive by the electrons that their orbitals miss, as their mean shows. A slab's gap and edges are those of the whole thin slab at its k-points, surface states and underside included, so they aren't the material's own. Those points omit Γ, so they can overstate even the slab's gap, and serve only to compare states. Where a molecule has no bound empty level, its LUMO is a state of its box. The dipole is the whole cell's, and is positive where its positive end is on top.", "each": [{"state": "the surface", "formula": "Si₁₁₂H₃₂", "forms_relaxed_by_dft": 2, "loewdin_charges_e": {"mean of all atoms": 0.04}, "gap_eV": {"r²SCAN+rVV10": 0.58, "HSE06-D3(BJ)": 0.96}, "band_edges_from_the_vacuum_eV": {"r²SCAN+rVV10": {"highest_filled": -5.35, "lowest_empty": -4.76}, "HSE06-D3(BJ)": {"highest_filled": -5.51, "lowest_empty": -4.55}}, "dipole_e_Å": -0.33}, {"state": "GaCH₃ in the gas", "formula": "GaCH₃", "bonded_neighbours_Å": {"Ga1": "C2 2.02", "C2": "H5 1.10, H3 1.10, H4 1.10, Ga1 2.02"}, "loewdin_charges_e": {"Ga1": 0.39, "C2": -0.82, "mean of all atoms": 0.03}, "homo_lumo_gap_eV": {"r²SCAN+rVV10": 3.1, "HSE06-D3(BJ)": 3.63}}, {"state": "GaCH₃ on the surface", "formula": "GaSi₁₁₂CH₃₅", "forms_relaxed_by_dft": 8, "bonded_neighbours_Å": {"Ga145": "C146 1.96, Si7 2.42, Si11 2.50, Si23 2.84", "C146": "H147 1.09, H148 1.09, H149 1.09, Ga145 1.96"}, "loewdin_charges_e": {"Ga145": 0.39, "C146": -0.73, "mean of all atoms": 0.04}, "gap_eV": {"r²SCAN+rVV10": 0.5, "HSE06-D3(BJ)": 0.84}, "band_edges_from_the_vacuum_eV": {"r²SCAN+rVV10": {"highest_filled": -5.05, "lowest_empty": -4.54}, "HSE06-D3(BJ)": {"highest_filled": -5.17, "lowest_empty": -4.33}}, "dipole_e_Å": -0.07, "positions_Å": "Si7 8.50 3.96 14.98; Si11 8.38 7.56 15.04; Si23 7.83 5.76 13.56; Ga145 7.47 5.65 16.38; C146 5.77 5.99 17.29; H147 5.21 5.07 17.47; H148 5.98 6.48 18.24; H149 5.16 6.67 16.69"}]}, "run_times": ["relaxations with the learned potential PET-MAD and D3(BJ) (149 atoms): 319 s on 8 vCPUs (AMD EPYC).", "r²SCAN+rVV10 relaxation in our DFT code, with the learned potential PET-MAD choosing the steps, 10 runs (144 to 149 atoms): 52 to 432 s each on 16 vCPUs (AMD EPYC, Intel Xeon).", "r²SCAN+rVV10 single point in our DFT code, with a search for lower electronic states, 10 runs (144 to 149 atoms): 122 to 484 s each on 16 vCPUs (AMD EPYC, Intel Xeon).", "rev-vdW-DF2 single point in our DFT code, with a search for lower electronic states, 2 runs (144 to 149 atoms): 55 to 104 s each on 16 vCPUs (AMD EPYC, Intel Xeon).", "RPBE single point in our DFT code, with a search for lower electronic states, 2 runs (144 to 149 atoms): 44 to 62 s each on 16 vCPUs (AMD EPYC).", "HSE06-D3(BJ) single point in our DFT code, with a search for lower electronic states (144 atoms): 22 s on one H200.", "r²SCAN+rVV10 relaxation of a molecule in our DFT code, with the learned potential PET-MAD choosing the steps (5 atoms): 16 s on 8 vCPUs (AMD EPYC).", "r²SCAN+rVV10 single point of a molecule in our DFT code, with a search for lower electronic states (5 atoms): 24 s on 8 vCPUs (AMD EPYC).", "rev-vdW-DF2 single point of a molecule in our DFT code, with a search for lower electronic states (5 atoms): 12 s on 8 vCPUs (AMD EPYC).", "RPBE single point of a molecule in our DFT code, with a search for lower electronic states (5 atoms): 10 s on 8 vCPUs (AMD EPYC).", "HSE06-D3(BJ) single point of a molecule in our DFT code, with a search for lower electronic states (5 atoms): 21 s on 8 vCPUs (AMD EPYC).", "ωB97M-V single point of a molecule in our DFT code, with a search for lower electronic states (5 atoms): 65 s on 8 vCPUs (AMD EPYC).", "HSE06-D3(BJ) single point in our DFT code, with a search for lower electronic states (149 atoms): 1,359 s on 16 vCPUs (Intel Xeon)."]}